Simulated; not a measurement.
{"formula": "Ba5PbS6", "space_group": "C2/m", "property": "orbital make-up of the electronic states", "method": {"name": "r²SCAN+rVV10, with Löwdin's projections of the states", "program": "our DFT code", "known_error": "In our tests on 61 crystals, our DFT code and VASP agreed within 0.05 eV on a centre and 1 point on a share nine times in ten, but another choice of orbitals often changes a share by 10 to 60% of itself, and typically moves a centre by 0.1 eV, or by 0.3 for an early metal's d and 0.7 for a metal's p."}, "notes": ["Our DFT code projects the states on free atoms' orbitals, made orthogonal by Löwdin's method, and our own script averages over energy, so counts and shares are approximate.", "A shell's centre is the mean energy of the middle 80% of its filled states, over all its element's atoms, and its marks are the means around their 10% and 90% points. Its count includes its share of the bonds, so a formally empty shell has one too.", "Energies are from the valence-band top, and states are counted down to −17 eV. A shell may have gaps between its marks, so its centre is a mean and needn't be a level. Weight in a distant band can pull a mark far out, and the centre too.", "The shares of the highest filled and the lowest empty state are means over any states that are degenerate with them. Those within 0.3 eV can differ, since a flatter band nearby can outweigh that state.", "The rest of the states lies in shells that aren't named, such as most elements' outer s, or in no orbital, as between the atoms. Most metals' empty p shells aren't projected on, so their neighbours' counts and shares take in part of that weight.", "The empty d shell of Ba is projected on for the shares, and not for the counts.", "The d shell of Ba is wide enough to take in part of the neighbours' states, so its weight in the filled states can be too high.", "These states are calculated without spin–orbit coupling, which would split Ba 5p and Pb 6p.", "The remaining notes are on the crystal's structure and ground state.", "The gap in r²SCAN+rVV10 is typically 20 to 30% too narrow, by our tests."], "structure": {"cell": {"a": 7.741, "b": 13.405, "c": 7.735, "beta": 109.48}, "sites": [["Ba", "2a", 0, 0, 0], ["Ba", "4g", 0, 0.3342, 0], ["Ba", "4h", 0, 0.1668, 0.5], ["Pb", "2d", 0, 0.5, 0.5], ["S", "4i", 0.2558, 0, 0.7458], ["S", "8j", 0.2452, 0.3369, 0.7463]], "relaxed_in": "r²SCAN+rVV10", "starting_structure": "a calculated one from the Alexandria database"}, "values": {"filled_shells": {"Ba 5p": {"electrons_per_atom": 6.0, "centre_eV": -11.63, "lower_mark_eV": -12.4, "upper_mark_eV": -10.4}, "Pb 6s": {"electrons_per_atom": 2.0, "centre_eV": -6.41, "lower_mark_eV": -7.9, "upper_mark_eV": -1.7}, "Pb 6p": {"electrons_per_atom": 1.6, "centre_eV": null, "lower_mark_eV": null, "upper_mark_eV": -1.3}, "S 3p": {"electrons_per_atom": 5.3, "centre_eV": -0.96, "lower_mark_eV": -2.0, "upper_mark_eV": -0.3}}, "shares_within_0.3_eV_of_the_valence_band_top_percent": {"S 3p": 73, "Pb 6s": 12, "Ba 5d": 12, "the rest": 3}, "shares_within_0.3_eV_of_the_conduction_band_bottom_percent": {"Ba 5d": 94, "S 3p": 3, "the rest": 4}, "shares_of_the_highest_filled_state_percent": {"S 3p": 68, "Pb 6s": 16, "Ba 5d": 14, "the rest": 2}, "shares_of_the_lowest_empty_state_percent": {"Ba 5d": 96, "S 3p": 1, "the rest": 3}}, "ground_state": {"method": "r²SCAN+rVV10", "program": "our DFT code", "energy_above_hull_meV_per_atom": 8, "magnetic_order": "none"}, "notes_on_the_results": {"notes": ["Part of Pb 6p lies far down, among the s bands, which pull its lower mark down to −10.5 eV, and can pull its centre too, which comes out at −2.52 eV, so neither is given as a value.", "The highest energy at which Ba 5p holds most of the states is −11.40 eV, and the next band begins 0.25 eV above that."]}, "run_times": {"this_property": ["Our DFT code, r²SCAN+rVV10 single point with density of states, 2 runs (12 atoms, 4×4×4 k-mesh, 648-point k-mesh for the density of states): 59 to 60 s each on 16 vCPUs (Intel Xeon).", "Of these, the runs added for the analysis of the shells (methods run: r²SCAN+rVV10) used 16 vCPU-minutes.", "Of these, the runs added for the analysis of the band edges (methods run: r²SCAN+rVV10) used 16 vCPU-minutes.", "A calculation may also rest on runs that weren't added for it."]}}